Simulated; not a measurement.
{"material": "amorphous SiO₂/largely crystalline HfO₂ with an oxide layer of 50% Nd and 50% P", "family": "dipole layers between amorphous silica and largely crystalline hafnia", "design": {"dopant": "Nd", "codopant": "P", "share": 50}, "added_cations_1e14_per_cm2": {"Nd": 3.63, "P": 3.63}, "method": "Learned potentials made this structure. NEP89 quenched the two films, and PET-MAD relaxed them, and then, with every mass set to 25 u, melted the middle of the stack at 5000 K, held it at 3200 K for 4.5 ps, cooled it to 1400 K in 9 ps and then to 100 K, and relaxed it. r²SCAN in our DFT code at 500 eV (PAW, Γ point, dipole correction) then relaxed it for up to 12 steps, towards 0.12 eV/Å. Atoms tagged 0 stayed where the potentials put them, and those tagged 2 moved as one body. The undoped stacks' and crystalline oxides' values were calculated beforehand in our DFT code, with the same PAW files. A threshold shift is the vacuum step of a blank, which is the same stack with a layer of HfO₂, less this stack's. The learned potential is poor for open 4f shells, so it melted La in place of Nd, and only the DFT relaxation tells the two apart. There Nd is trivalent, with its 4f electrons held in the core, so their levels are left out of the gap. In trials with P alone, no chain of bonds joined the silica to the hafnia in 3 of 16 cells. The shift of such a cell is that of two separate faces with the oxide between them, and not of a bonded gate stack.", "check_against_measurements": "This method missed its check: for six elements, differences between mean shifts were 0.32 V off, where 0.25 was allowed and predicting no change gives 0.44. That supports a large change's direction, and not its size. The other quantities are unchecked. No measured shift was compared for Nd. No measured shift was compared for P.", "limits": "There is no silicon channel, gate metal or fixed charge, and the layer was put at the interface by hand. The potentials have no explicit long-range electrostatics. PET-MAD's energies favour large dipoles more than r²SCAN's do, so it probably exaggerates differences between layers. The slab's free faces can set its gap. The melt's height is fixed by an assumed volume for each oxide, which the added thickness mostly repeats.", "note": "This is one small glass. Its step scatters from glass to glass by 0.6 to 1.2 V, depending on the layer, so only the mean of many is a prediction. A state's shares are as our DFT code divides it among the atoms, and another division would give other shares.", "caution": "Some of these results are doubtful; see the notes after them.", "zero_of_the_shifts": "The blank only adds HfO₂ to HfO₂, which should shift nothing, yet its vacuum step lies 0.26 ± 0.05 V from that of the stack with no layer, for an unknown cause. So the zero of these shifts is unsure by about that much, and those from the blank were mostly more negative than the measured ones.", "threshold_shift_of_all_cells_V": {"mean": -0.519, "standard_error": 0.081, "cells": 128, "mean_from_the_stack_with_no_layer": -0.254}, "r2SCAN": {"vacuum_step_hafnia_less_silica_eV": -1.323, "slab_gap_eV": 4.252, "highest_filled_state_shares": {"Si": 0.0, "O": 0.93, "Hf": 0.04, "P": 0.0, "Nd": 0.02}, "lowest_empty_state_shares": {"Si": 0.0, "O": 0.4, "Hf": 0.6, "P": 0.0, "Nd": 0.0}, "threshold_shift_V": -0.282, "largest_force_left_eV_per_angstrom": 0.559, "dopants": {"Nd": {"effective_coordination_number": 5.49, "oxygen_bond_angstrom": 2.383, "share_of_its_oxygens_on_Si": 0.33, "share_of_its_oxygens_on_Hf": 0.33}, "P": {"effective_coordination_number": 3.93, "oxygen_bond_angstrom": 1.542, "share_of_its_oxygens_on_Si": 0.12, "share_of_its_oxygens_on_Hf": 0.44}}, "Si_O_Si_bridges": 45, "oxygens_on_one_Si": 6, "O_O_bonds": 0}, "structure_from_the_learned_potentials": {"cell_angstrom": [10.5, 10.5, 30.0], "elements": "Si Si O O Si O O Si O Si Si Si O O O O Si Si O O O O Si O O O O O Si O Si O O O O O Si O Si O Si O O O O O O O O O Si O Si Si Si Si O Si O O O O O Si Si O O O O O O Si O Hf O Hf O O O O O O O O O Hf O Hf Hf O O O O O O Hf Hf O Hf Hf O O O O O O Hf Hf O Hf Hf Hf O O Hf O Hf O O Hf O Hf O O Hf Hf O Hf O O O O O O Hf O O O O Hf O Hf O O O O O O P O O O P O Nd O Nd O O O O Nd Nd O P P O O", "tags": "011000010001101000101101010110100101011010111000000101110001111011010101222121111121211212211212111121122221112122212222222212112221112211221111111111111111111111111111", "positions_angstrom": [[4.136, 7.156, 6.382], [8.868, 9.794, 13.085], [7.336, 1.992, 10.572], [8.192, 3.64, 8.7], [0.783, 10.255, 6.034], [3.46, 0.611, 9.066], [5.888, 6.121, 8.6], [2.741, 6.657, 10.799], [10.328, 5.417, 7.979], [1.398, 2.364, 6.527], [1.23, 7.497, 5.953], [6.429, 8.703, 12.166], [9.442, 9.024, 11.761], [1.045, 3.868, 6.103], [2.988, 5.103, 10.62], [9.166, 0.664, 8.899], [3.33, 0.616, 7.458], [4.938, 7.411, 8.997], [5.08, 8.192, 12.883], [4.761, 0.127, 6.919], [1.758, 3.399, 19.946], [7.696, 5.111, 13.931], [5.347, 4.935, 7.578], [2.387, 2.781, 9.838], [4.253, 4.158, 8.488], [7.506, 8.9, 13.441], [7.31, 9.97, 7.135], [3.271, 1.078, 11.68], [8.896, 7.596, 11.121], [4.71, 5.647, 6.263], [8.42, 3.182, 10.263], [0.608, 2.029, 7.908], [0.932, 1.259, 5.398], [1.057, 0.604, 10.142], [3.703, 7.352, 7.941], [1.38, 6.894, 9.963], [5.804, 9.42, 7.203], [4.633, 3.214, 11.007], [8.913, 4.994, 12.844], [8.168, 1.87, 6.753], [10.481, 1.498, 9.31], [9.794, 10.191, 6.63], [10.404, 10.095, 16.769], [6.274, 10.138, 11.43], [2.722, 6.958, 12.388], [0.265, 6.257, 5.51], [1.03, 7.616, 7.582], [5.348, 8.243, 6.135], [2.071, 10.156, 7.052], [5.714, 8.797, 8.707], [7.937, 3.423, 7.127], [9.959, 2.657, 10.293], [8.584, 0.428, 7.377], [2.551, 1.212, 10.24], [3.609, 3.833, 9.924], [3.983, 7.067, 13.421], [6.418, 3.913, 6.95], [10.377, 4.962, 6.416], [2.784, 7.264, 5.525], [4.142, 7.416, 10.389], [9.311, 6.455, 12.174], [8.308, 4.223, 11.482], [5.758, 1.82, 12.699], [0.256, 6.779, 8.747], [4.221, 2.272, 12.292], [7.231, 7.711, 11.137], [2.973, 2.084, 6.829], [9.445, 7.346, 9.586], [0.846, 8.879, 5.183], [10.238, 4.352, 13.509], [8.918, 4.305, 6.172], [6.926, 1.076, 11.831], [3.54, 0.311, 24.753], [10.16, 7.308, 23.29], [6.026, 2.059, 22.99], [8.871, 5.536, 20.672], [6.024, 5.558, 22.997], [4.763, 7.381, 21.149], [9.61, 3.73, 21.205], [7.367, 9.399, 18.994], [7.536, 4.777, 19.543], [7.176, 2.172, 19.354], [0.775, 9.057, 22.997], [10.078, 7.302, 21.051], [0.772, 5.56, 23.003], [8.664, 8.859, 17.254], [0.017, 5.321, 19.277], [2.247, 2.06, 24.382], [6.012, 0.475, 19.511], [8.788, 3.808, 24.758], [8.749, 2.064, 22.794], [4.52, 6.976, 16.79], [7.18, 7.333, 17.571], [3.502, 2.066, 22.798], [8.851, 7.745, 15.722], [10.16, 3.809, 23.287], [3.307, 2.108, 20.653], [2.217, 0.857, 17.767], [0.964, 7.316, 19.426], [8.808, 1.897, 20.586], [6.025, 9.058, 22.994], [7.707, 10.356, 16.351], [2.051, 8.953, 19.02], [3.5, 9.057, 22.801], [3.538, 3.808, 24.756], [8.746, 5.558, 22.802], [2.246, 5.558, 24.386], [3.328, 9.162, 20.66], [5.494, 9.512, 15.518], [8.616, 9.113, 20.668], [2.246, 9.057, 24.385], [0.806, 0.268, 18.888], [8.788, 0.311, 24.748], [8.787, 7.309, 24.76], [7.495, 9.057, 24.382], [9.971, 0.168, 21.119], [10.163, 0.309, 23.281], [6.347, 3.807, 24.808], [3.497, 5.558, 22.8], [7.497, 2.06, 24.378], [3.537, 7.308, 24.755], [4.913, 0.309, 23.284], [6.35, 0.311, 24.808], [1.097, 3.807, 24.814], [3.675, 5.731, 20.689], [7.495, 5.557, 24.385], [4.624, 2.191, 19.207], [5.981, 3.8, 18.762], [1.1, 0.31, 24.808], [1.097, 7.311, 24.817], [6.347, 7.309, 24.81], [9.946, 9.936, 14.272], [4.643, 0.366, 21.119], [2.147, 0.44, 20.558], [4.909, 3.808, 23.282], [8.749, 9.055, 22.8], [2.261, 7.326, 20.914], [4.403, 3.878, 21.176], [0.775, 2.06, 22.994], [4.91, 7.306, 23.284], [5.069, 5.657, 19.232], [6.092, 7.464, 19.19], [2.93, 5.203, 15.754], [9.962, 1.688, 19.025], [3.575, 2.972, 13.576], [2.025, 7.302, 16.969], [4.754, 9.08, 19.195], [7.545, 7.294, 20.585], [0.379, 0.131, 15.364], [8.271, 0.764, 12.707], [9.952, 8.777, 18.962], [5.533, 0.478, 17.464], [1.274, 4.397, 18.86], [0.194, 1.627, 15.248], [6.785, 7.099, 15.239], [6.059, 4.063, 16.884], [3.335, 9.605, 16.834], [1.796, 10.179, 15.121], [3.216, 7.558, 14.808], [6.16, 1.485, 15.276], [7.436, 0.285, 21.009], [5.746, 3.723, 14.674], [1.336, 3.609, 14.882], [4.915, 5.834, 13.816], [3.156, 6.644, 16.163], [6.235, 0.232, 16.098], [2.33, 5.575, 19.048], [1.108, 3.888, 17.483]]}, "structure_after_r2SCAN": {"cell_angstrom": [10.5, 10.5, 30.0], "elements": "Si Si O O Si O O Si O Si Si Si O O O O Si Si O O O O Si O O O O O Si O Si O O O O O Si O Si O Si O O O O O O O O O Si O Si Si Si Si O Si O O O O O Si Si O O O O O O Si O Hf O Hf O O O O O O O O O Hf O Hf Hf O O O O O O Hf Hf O Hf Hf O O O O O O Hf Hf O Hf Hf Hf O O Hf O Hf O O Hf O Hf O O Hf Hf O Hf O O O O O O Hf O O O O Hf O Hf O O O O O O P O O O P O Nd O Nd O O O O Nd Nd O P P O O", "tags": "011000010001101000101101010110100101011010111000000101110001111011010101222121111121211212211212111121122221112122212222222212112221112211221111111111111111111111111111", "positions_angstrom": [[4.136, 7.156, 6.382], [8.929, 9.908, 12.903], [7.349, 2.191, 10.615], [8.192, 3.64, 8.7], [0.783, 10.255, 6.034], [3.46, 0.611, 9.066], [5.888, 6.121, 8.6], [2.732, 6.647, 10.821], [10.328, 5.417, 7.979], [1.398, 2.364, 6.527], [1.23, 7.497, 5.953], [6.461, 8.853, 12.035], [9.391, 9.198, 11.508], [1.045, 3.868, 6.103], [2.971, 5.086, 10.663], [9.166, 0.664, 8.899], [3.33, 0.616, 7.458], [4.938, 7.411, 8.997], [5.003, 8.549, 12.626], [4.761, 0.127, 6.919], [1.959, 3.731, 19.465], [7.927, 5.072, 13.702], [5.347, 4.935, 7.578], [2.389, 2.778, 9.835], [4.253, 4.158, 8.488], [7.585, 8.956, 13.292], [7.31, 9.97, 7.135], [3.269, 1.11, 11.693], [8.868, 7.728, 10.987], [4.71, 5.647, 6.263], [8.518, 3.25, 10.226], [0.608, 2.029, 7.908], [0.932, 1.259, 5.398], [1.073, 0.579, 10.132], [3.703, 7.352, 7.941], [1.359, 6.866, 9.983], [5.804, 9.42, 7.203], [4.653, 3.22, 10.973], [9.164, 5.137, 12.639], [8.168, 1.87, 6.753], [10.496, 1.47, 9.304], [9.794, 10.191, 6.63], [10.616, 10.51, 16.307], [6.394, 10.28, 11.274], [2.788, 6.986, 12.407], [0.265, 6.257, 5.51], [1.03, 7.616, 7.582], [5.348, 8.243, 6.135], [2.071, 10.156, 7.052], [5.714, 8.797, 8.707], [7.937, 3.423, 7.127], [10.014, 2.641, 10.286], [8.584, 0.428, 7.377], [2.553, 1.212, 10.242], [3.599, 3.842, 9.919], [4.103, 7.365, 13.322], [6.418, 3.913, 6.95], [10.377, 4.962, 6.416], [2.784, 7.264, 5.525], [4.122, 7.389, 10.367], [9.365, 6.689, 12.112], [8.536, 4.45, 11.278], [5.765, 1.871, 12.693], [0.256, 6.779, 8.747], [4.235, 2.294, 12.264], [7.202, 7.787, 11.029], [2.973, 2.084, 6.829], [9.425, 7.391, 9.486], [0.846, 8.879, 5.183], [10.538, 4.61, 13.26], [8.918, 4.305, 6.172], [6.958, 1.197, 11.8], [3.782, 0.783, 24.211], [10.402, 7.781, 22.747], [6.268, 2.532, 22.447], [9.172, 6.033, 20.139], [6.266, 6.031, 22.454], [5.002, 7.865, 20.611], [9.858, 4.204, 20.666], [7.66, 9.862, 18.506], [7.937, 5.301, 18.86], [7.487, 2.686, 18.802], [1.017, 9.53, 22.455], [10.328, 7.771, 20.526], [1.015, 6.032, 22.461], [8.889, 9.224, 16.774], [0.347, 5.751, 18.804], [2.489, 2.532, 23.839], [6.321, 0.988, 19.022], [9.031, 4.28, 24.216], [8.992, 2.537, 22.252], [4.228, 7.64, 16.907], [7.243, 7.859, 17.07], [3.745, 2.538, 22.255], [9.263, 7.875, 15.485], [10.402, 4.281, 22.744], [3.63, 2.573, 20.103], [2.488, 1.366, 17.112], [1.252, 7.771, 18.685], [9.116, 2.363, 20.025], [6.267, 9.53, 22.452], [7.878, 10.543, 15.669], [2.344, 9.441, 18.365], [3.743, 9.529, 22.259], [3.78, 4.281, 24.214], [8.989, 6.03, 22.259], [2.488, 6.03, 23.844], [3.552, 9.637, 20.096], [5.522, 10.456, 14.77], [8.933, 9.562, 20.142], [2.488, 9.53, 23.842], [1.121, 0.744, 18.263], [9.031, 0.784, 24.206], [9.029, 7.781, 24.217], [7.737, 9.53, 23.84], [10.259, 0.629, 20.584], [10.405, 0.782, 22.739], [6.59, 4.28, 24.265], [3.74, 6.03, 22.257], [7.739, 2.532, 23.836], [3.78, 7.78, 24.212], [5.155, 0.782, 22.741], [6.592, 0.783, 24.265], [1.34, 4.28, 24.271], [3.945, 6.179, 20.149], [7.737, 6.03, 23.842], [4.951, 2.733, 18.643], [6.366, 4.348, 18.15], [1.342, 0.782, 24.265], [1.339, 7.783, 24.275], [6.589, 7.782, 24.268], [10.185, 10.059, 13.89], [4.913, 0.882, 20.593], [2.445, 0.905, 19.938], [5.151, 4.281, 22.74], [8.991, 9.527, 22.257], [2.536, 7.772, 20.212], [4.641, 4.331, 20.664], [1.017, 2.533, 22.452], [5.152, 7.779, 22.741], [5.442, 6.087, 18.806], [6.302, 7.994, 18.777], [3.19, 5.581, 15.574], [10.217, 2.102, 18.444], [3.652, 3.13, 13.509], [1.753, 7.447, 16.623], [5.031, 9.639, 18.73], [7.8, 7.761, 20.088], [0.653, 0.362, 14.872], [8.294, 0.883, 12.665], [10.203, 9.165, 18.429], [5.862, 0.841, 16.987], [1.532, 4.76, 18.398], [0.534, 1.843, 14.581], [7.304, 6.953, 15.02], [6.386, 4.886, 16.286], [3.745, 10.093, 16.332], [2.042, 10.317, 14.705], [3.356, 7.94, 14.69], [6.788, 2.183, 15.124], [7.733, 0.782, 20.478], [5.843, 4.062, 14.252], [1.577, 3.901, 14.721], [5.206, 6.263, 13.704], [3.124, 7.033, 16.018], [6.528, 0.775, 15.584], [2.683, 5.829, 18.509], [1.274, 4.217, 17.039]]}, "notes_on_the_results": {"known_limit": "Where our DFT code holds a lanthanide's 4f shell in the core, it uses pslibrary's PAW files with an added f projector. That projector was set by agreement with VASP, so a repeat in VASP isn't wholly independent. "}, "run_times": ["melt and quench of 2 cells with the learned potential PET-MAD, 64 runs (168 atoms): 2,090 to 5,038 s each on 4 vCPUs (AMD EPYC, Intel Xeon).", "r²SCAN relaxation in our DFT code, 128 runs (168 atoms): 156 to 801 s each on 16 vCPUs (AMD EPYC, Intel Xeon).", "HSE06 single point in our DFT code, 4 runs (168 atoms): 459 to 855 s each on 16 vCPUs (AMD EPYC, Intel Xeon)."]}